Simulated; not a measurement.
{"formula": "Hg(OH)F", "space_group": "P2_12_12_1", "property": "effective masses", "method": {"name": "r²SCAN without spin–orbit coupling or phonons, as the bare bands' conductivity masses, averaged over each edge's carriers at 300 K", "program": "The DFT code and BoltzTraP2 26.3.1", "known_error": "In our tests against HSE06 with spin–orbit coupling, r²SCAN's mean masses were 8% off for the electrons of 12 semiconductors and 13% off for the holes of nine, which were mostly too light."}, "notes": ["A carrier's mass is the harmonic mean over directions.", "The distance to the next band is the least at one k-point, among the states within 0.1 eV of the edge.", "Spin–orbit coupling on its heavy atoms can change the masses markedly.", "Coordinates of k are in the reciprocal axes of the conventional cell.", "The remaining notes are on the crystal's structure and ground state.", "The gap in r²SCAN is typically 20 to 30% too narrow, by our tests."], "structure": {"cell": {"a": 4.945, "b": 5.969, "c": 6.921}, "sites": [["Hg", "4a", 0.2463, 0.0039, 0.1386], ["O", "4a", 0.0361, 0.9023, 0.3891], ["H", "4a", 0.1397, 0.4893, 0.1081], ["F", "4a", 0.0957, 0.392, 0.6109]], "relaxed_in": "r²SCAN", "starting_structure": "a measured one from the Crystallography Open Database"}, "values": {"electron_mass_mₑ": 0.57, "electron_masses_by_direction_mₑ": {"along c": 0.43, "along a": 0.61, "along b": 0.78}, "electron_density_of_states_mass_mₑ": 0.59, "effective_density_of_conduction_states_at_300_K_per_cm3": 1.1e+19, "conduction_bottom_at": "Γ", "distance_to_the_next_conduction_band_eV": 2.8, "hole_mass_mₑ": 2.1, "hole_masses_by_direction_mₑ": {"along c": 1.8, "along b": 1.9, "along a": 2.8}, "hole_density_of_states_mass_mₑ": 4.0, "effective_density_of_valence_states_at_300_K_per_cm3": 2e+20, "valence_top_at": "zone-boundary point k = (0, 0.5, 0)", "distance_to_the_next_valence_band_eV": 0.0}, "ground_state": {"method": "r²SCAN", "program": "dft", "energy_above_hull_meV_per_atom": 0, "magnetic_order": "none"}, "notes_on_the_results": {"notes": ["Two bands meet at the valence top."]}, "run_times": {"this_property": ["r²SCAN single point with band energies, 2 runs (16 atoms, 48 k-points): 12 s (bands at 1 k-point) and 23 s (bands at 54 k-points) on 4 vCPUs (AMD EPYC).", "r²SCAN single point with band energies, 5 runs (16 atoms, 48 k-points): from 11 s (bands at 87 k-points) to 21 s (bands at 320 k-points) on 16 vCPUs (AMD EPYC), summing to 82 s.", "BoltzTraP2, band interpolation and Boltzmann transport (16 atoms, 3 bands, 632 irreducible k-points): 15 s on 4 vCPUs (Intel Xeon).", "Together these used 25 vCPU-minutes."]}}